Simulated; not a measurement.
{"formula": "Ta7Cr6", "space_group": "R-3m", "property": "magnetic moments under pressure", "method": {"name": "r²SCAN, from cells of slightly less and more volume with the shape and atoms relaxed, at 0 K", "program": "dft", "known_error": "In our tests of r²SCAN on three strongly magnetic metals, the net moment's fall with pressure was within 12% of the measured one in two of them, but three times too small in YFe₂, and in 29 crystals whose d ln m/d ln V was 1 or more, another meta-GGA found no magnetic order in half, and typically differed by a factor of two in the rest."}, "notes": ["The values leave out spin–orbit coupling.", "The remaining notes are on the crystal's structure and ground state.", "r²SCAN puts the magnetic metals Cr, Fe and Co too low in energy beside many of their compounds, so one that has been made can seem unstable, most of all where that element is among its competing phases.", "r²SCAN can give a metal moments that are too large, or that the real one lacks, and can choose the wrong order."], "caution": "Some of these results are doubtful; see the notes after them.", "values": {"log_moment_slope_with_log_volume": 18.6, "hydrostatic_bulk_modulus_GPa": 182}, "structure": {"cell": {"a": 4.954, "c": 27.966}, "sites": [["Ta", "3a", 0, 0, 0], ["Ta", "6c", 0, 0, 0.1674], ["Ta", "6c", 0, 0, 0.3515], ["Ta", "6c", 0, 0, 0.4531], ["Cr", "18h", 0.1628, 0.8372, 0.743]], "relaxed_in": "r²SCAN", "starting_structure": "a calculated one from the Open Quantum Materials Database"}, "ground_state": {"method": "r²SCAN", "program": "dft", "energy_above_hull_meV_per_atom": 84, "magnetic_order": "ferrimagnetic", "kind_of_order_is_decided_in_this_method": false}, "notes_on_the_results": {"notes": ["With 2% less and more volume (steps of 0.02 in ln V), and the shape and atoms relaxed, in the same magnetic order, the pressure changes by +3.84 and −3.45 GPa, which is a bulk modulus of 182 GPa. Each 1% of volume changes a by 0.38% and c by 0.24%.", "The integral of the spin density's size, which is 0.46 μB per atom, changes by −41.30% when squeezed and by +33.02% when stretched, so d ln m/d ln V is 18.58. The net moment changes by −0.232 and +0.249 μB per formula unit.", "Its elastic constants didn't settle whether the structure is mechanically stable, and these results are for it with its symmetry kept."]}, "run_times": {"this_property": ["r²SCAN relaxation in a fixed cell, 11 runs (13 atoms, 500 k-points, spin-polarised): from 2.0 min to 5.6 min (both of those: 3 steps) on 16 vCPUs (AMD EPYC), summing to 40 min."]}}